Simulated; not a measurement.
{"formula": "C3H10N10O2", "space_group": "P-1", "property": "relaxed structure and formation energy", "method": {"name": "r²SCAN+rVV10", "program": "dft", "known_error": "On molecular and organic crystals with hydrogen in our tests, none with a Hubbard U, it put 14 formation energies 0.1 eV per atom below their measured enthalpies, and made volumes 5% too small, on average. Its competing phases and elements may have used any of our builds. Put on one zero, their energies agreed within 0.13 meV per atom in nine of ten, but about one magnetic run in fifty ended in another state."}, "notes": ["The hull is built from a list of measured and predicted phases of these elements, in the same method. Most of those were relaxed by a learned potential and then loosely by DFT, which in a few left the potential's cell as it was.", "The formation energy leaves out zero-point energy, which matters with so much hydrogen, and in our tests those of compounds rich in N–H bonds lay 0.06 to 0.19 eV per atom below their measured enthalpies.", "The cohesive energy is relative to free atoms, and not to free molecules.", "An organic compound can lie far above the hull and still keep, since its bonds change only over high barriers.", "The groups are judged by their atoms' distances, and leave out bonds to metals.", "A label such as C1 counts that element's sites, in the structure's order.", "The formation energy is relative to graphite, H₂ molecules, O₂ molecules and N₂ molecules.", "Our list of phases has no other structure of this formula, so none was compared.", "In a crystal of molecules, the gap in r²SCAN+rVV10 was typically 35 to 45% narrower than by G₀W₀ in our tests."], "values": {"formation_energy_eV_per_atom": -0.097, "energy_above_hull_meV_per_atom": 324, "cohesive_energy_eV_per_atom": 4.1, "band_gap_eV": 3.47, "gap_is_direct": true, "least_direct_gap_eV": 3.47, "density_g_per_cm3": 1.71, "volume_Å3_per_atom": 8.47, "magnetic_order": "none", "covalent_groups_of_non_metals_per_formula_unit": {"C2H3N6O2": 1, "CH7N4": 1}, "dimensions_of_bonding": 0, "is_polar": false, "nearest_neighbours_Å": {"H–N": 1.01, "C–H": 1.09, "O–N": 1.25, "N–N": 1.3, "C–N": 1.32}, "neighbours": {"C1": "3 N (1 at 1.34, 1 at 1.36 and 1 at 1.37 Å)", "C2": "3 N (1 at 1.32, 1 at 1.33 and 1 at 1.34 Å)", "C3": "3 H at 1.09 Å and 1 N at 1.45 Å", "H1": "1 N at 1.02 Å, facing 1 O at 2.10 Å (N–H···O 159°)", "H2": "1 N at 1.02 Å, facing 1 N at 2.34 Å (N–H···N 133°)", "H3": "1 N at 1.01 Å, facing 1 N at 2.21 Å (N–H···N 138°)", "H4, H8 and H10": "1 C at 1.09 Å", "H5 and H9": "1 N at 1.02 to 1.03 Å, facing 1 N at 1.89 to 1.93 Å (N–H···N 172 to 179°)", "H6 and H7": "1 N at 1.02 Å, facing 1 O at 1.84 to 2.00 Å (N–H···O 156 to 168°)", "O1 and O2": "1 N at 1.25 to 1.28 Å", "N1, N3 and N5": "1 N at 1.30 to 1.33 Å and 1 C at 1.34 to 1.37 Å (N–N–C 101 to 119°)", "N2": "2 H at 1.02 Å (107° apart) and 1 N at 1.40 Å", "N4": "2 N at 1.31 and 1.32 Å (106° apart)", "N6": "2 N at 1.32 and 1.33 Å and 1 C at 1.45 Å", "N7": "1 H at 1.02 Å, 1 C at 1.34 Å and 1 N at 1.40 Å (C–N–N 120°)", "N8": "2 O at 1.25 and 1.28 Å and 1 N at 1.30 Å", "N9 and N10": "2 H at 1.01 to 1.03 Å (117 to 119° apart) and 1 C at 1.32 to 1.33 Å"}, "lowest_mixture_of_other_formulas": [{"formula": "NH4CH2O2N", "space_group": "Ibam", "share_of_atoms": 0.44, "formation_energy_eV_per_atom": -0.731, "structure_is_from": "the Materials Project"}, {"formula": "C3H6N6", "space_group": "P2_1/c", "share_of_atoms": 0.4, "formation_energy_eV_per_atom": -0.23}, {"formula": "N2", "space_group": "P4_2/mnm", "share_of_atoms": 0.16, "formation_energy_eV_per_atom": -0.047, "structure_is_from": "the Materials Project"}], "energy_above_that_mixture_meV_per_atom": 324}, "measured": ["Measured at 173 K: a = 3.783 Å, b = 8.509 Å, c = 14.165 Å, α = 91.28°, β = 95.30° and γ = 96.74° (Inorganic Chemistry, 2011; COD 4324444). The relaxed volume is 6.0% smaller. In the measured cell, the relaxed fractional coordinates put every atom but H within 0.15 Å of its measured place, and every H within 0.25 Å. A measured place of H is often rough, above all where it was found with X-rays, which hardly see H and put it too near the atom that it is bonded to.", "Measured: volume 9.01 Å³/atom (173 K, diffraction)."], "structure": {"cell": {"a": 3.606, "b": 8.427, "c": 14.058, "alpha": 91.41, "beta": 93.23, "gamma": 96.71}, "sites": [["C", "2i", 0.037, 0.2544, 0.1816], ["C", "2i", 0.3858, 0.3601, 0.6448], ["C", "2i", 0.4077, 0.78, 0.0449], ["H", "2i", 0.1511, 0.2162, 0.4478], ["H", "2i", 0.2305, 0.8035, 0.4932], ["H", "2i", 0.1834, 0.5306, 0.5633], ["H", "2i", 0.1996, 0.8184, 0.0908], ["H", "2i", 0.2659, 0.5779, 0.238], ["H", "2i", 0.2753, 0.1234, 0.609], ["H", "2i", 0.3469, 0.7817, 0.2665], ["H", "2i", 0.3736, 0.1206, 0.9608], ["H", "2i", 0.4725, 0.6021, 0.6634], ["H", "2i", 0.5209, 0.6749, 0.0723], ["O", "2i", 0.1162, 0.9604, 0.2383], ["O", "2i", 0.4357, 0.0615, 0.3672], ["N", "2i", 0.0241, 0.5913, 0.8321], ["N", "2i", 0.0254, 0.2606, 0.5044], ["N", "2i", 0.0954, 0.8402, 0.8936], ["N", "2i", 0.1961, 0.5878, 0.9162], ["N", "2i", 0.2253, 0.2263, 0.2657], ["N", "2i", 0.2345, 0.7355, 0.9511], ["N", "2i", 0.2367, 0.2356, 0.5881], ["N", "2i", 0.2563, 0.0791, 0.2881], ["N", "2i", 0.3436, 0.5083, 0.6217], ["N", "2i", 0.4258, 0.6703, 0.275]], "relaxed_in": "r²SCAN+rVV10", "before_relaxation": {"source": "a measured one from the Crystallography Open Database", "space_group": "P-1", "cell": {"a": 3.783, "b": 8.509, "c": 14.165, "alpha": 91.28, "beta": 95.3, "gamma": 96.74}, "sites": [["C", "2i", 0.0336, 0.2535, 0.1822], ["C", "2i", 0.4065, 0.3584, 0.6422], ["C", "2i", 0.415, 0.7827, 0.044], ["H", "2i", 0.127, 0.224, 0.4531], ["H", "2i", 0.166, 0.793, 0.4923], ["H", "2i", 0.218, 0.5205, 0.5708], ["H", "2i", 0.25, 0.83, 0.0825], ["H", "2i", 0.264, 0.59, 0.2481], ["H", "2i", 0.299, 0.14, 0.6039], ["H", "2i", 0.33, 0.77, 0.2695], ["H", "2i", 0.393, 0.134, 0.9634], ["H", "2i", 0.472, 0.585, 0.6567], ["H", "2i", 0.491, 0.692, 0.0681], ["O", "2i", 0.1295, 0.9635, 0.237], ["O", "2i", 0.4313, 0.0608, 0.3687], ["N", "2i", 0.0283, 0.5944, 0.831], ["N", "2i", 0.0318, 0.2605, 0.5047], ["N", "2i", 0.0961, 0.8413, 0.8925], ["N", "2i", 0.2025, 0.591, 0.9157], ["N", "2i", 0.2236, 0.2264, 0.2676], ["N", "2i", 0.239, 0.7378, 0.9502], ["N", "2i", 0.2554, 0.235, 0.5865], ["N", "2i", 0.26, 0.0806, 0.2888], ["N", "2i", 0.3568, 0.5041, 0.6193], ["N", "2i", 0.394, 0.6696, 0.28]]}}, "notes_on_the_results": {"notes": ["DFT reaches this structure both by itself and after a learned potential has taken the relaxation's first steps. No distortion of lower symmetry was looked for, except any that an order of spins or orbitals brings, so the crystal may be unstable against one.", "Its volume ends 6% smaller than in the measured structure from which it began. The calculation leaves out thermal and zero-point expansion.", "The strongest bonds, judged by their lengths, form separate C₂H₃O₂N₆ and CH₇N₄ groups, and the shortest contact between those is H–O at 1.84 Å. Between atoms other than H it is O–N at 2.85 Å.", "The relaxed crystal is itself among the listed phases, and the Materials Project or the COD lists a sample in its space group.", "No moments survive from a start with parallel spins.", "The band gap is direct, at the zone-boundary point k = (0.5, 0, 0). The conduction bands are as low at the zone-boundary point k = (0.5, 0, −0.5), to within 0.01 eV. Here k is in the reciprocal axes of the conventional cell."]}, "run_times": {"relaxation_and_ground_state": ["The learned potential PET-MAD, first guess at the structure, which DFT may not use (50 atoms): 39 s on 4 vCPUs (AMD EPYC).", "r²SCAN+rVV10 single point, 2 runs (50 atoms, 24 k-points, spin-polarised): 11 to 23 s each on 16 vCPUs (Intel Xeon).", "r²SCAN+rVV10 relaxation, 4 runs (50 atoms): from 7 s (24 k-points, 2 steps) to 40 s (16 k-points, 14 steps) on 16 vCPUs, summing to 1.8 min.", "r²SCAN+rVV10 single point with band energies, 2 runs (50 atoms, 24 k-points): 15 s (bands at 14 k-points) and 21 s (bands at 94 k-points) on 16 vCPUs (Intel Xeon).", "Together these used 50 vCPU-minutes."]}}